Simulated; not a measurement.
{"material": "Al0.75Sc0.25N with Y on 2.08% of the cation sites, stress-free", "wanted": "its permittivity, stiffness and piezoelectric constants", "series": ["Al0.75Sc0.25N with 1 X on cation sites, in a cell of 48 formula units, stress-free: the element X changes", "Wurtzites with 1 Y on cation sites, in a cell of 48 formula units, stress-free: the host changes", "Al0.75Sc0.25N with n Y on cation sites, in a cell of 48 formula units, stress-free: the number n changes"], "method": "Plane-wave PAW DFT in our DFT code, at 0 K, in a neutral periodic cell of 48 formula units, Al35Sc12YN48, with a smooth cutoff centred at 570 eV (510 in HSE06). Structures were searched with the learned potential PET-MAD, and relaxed on the forces of r²SCAN+rVV10. The cations are in one fixed quasi-random arrangement. The cell's a and c are relaxed, and it keeps its hexagonal shape. Values in r²SCAN, PBEsol, LDA and HSE06 are each relaxed again in that functional, on its own lattice. Gaps are between the last filled and the first empty level on four k-points that include Γ, after a search for lower electronic states. Optical permittivities and Born charges are by perturbation theory, on k-points that our DFT code refines. The ions' harmonic response, the stiffness and the Berry phases are by finite differences on the k-point (¼, ¼, ¼), and in HSE06 on those four points.", "definitions": "Permittivities are relative and at fixed strain, stiffnesses are at fixed field, and piezoelectric constants are the proper ones. All are those of one domain, with no part from moving walls, hopping defects or a change of phase. Axis 3 is c, from a cation to the anion that it bonds along c, and the tensors are averaged about it. d33f = e33/C33 and e31f = e31 − e33·C13/C33 are a clamped film's, kt² = e33²/(e33² + ε₀·ε33·C33), and the sound speed is the longitudinal one at open circuit. The effective polar frequency is that at which one vibration with all the Born charges' strength would give the ions' part of the permittivity. The shifts are means along axis 3, for a field or a strain along it, and linearity is tested only there. Coordinations are Hoppe's effective ones.", "known_errors": ["Mean errors of r²SCAN+rVV10 against measurements at room temperature, with marks that were set beforehand: undoped wurtzites' stiffness, 5% on 15 values (mark 10%); undoped wurtzites' piezoelectric constants, 17% on 6 values (mark 20%); undoped wurtzites' static permittivity, 8% on 5 values (mark 15%); AlScN's stiffness, 5% on 14 values (mark 10%) and 8% on 6 changes with doping (mark 50%); AlScN's piezoelectric constants e, 10% on 11 values (mark 20%) and 22% on 2 changes with doping (mark 50%); AlScN's piezoelectric constants d, 13% on 7 values (mark 30%); d33 in wurtzite alloys other than AlScN, 57% on 4 values (mark 30%), which misses; their gain in d33, 37% on 6 changes with doping (mark 50%); AlN alloys' coupling, 36% on 7 values (mark 30%) and 65% on 2 changes with doping (mark 50%), which misses; AlN alloys' sound speed, 6% on 5 values (mark 7%) and 20% on 3 changes with doping (mark 50%); AlN alloys' static permittivity, 19% on 8 values (mark 20%); wurtzites' optical permittivity, 12% on 11 values (mark 10%) and 37% on 5 changes with doping (mark 50%), which misses.", "For AlN and its alloys alone, the sizes were off by these amounts: static permittivity −35 to +15% (9 values); constants e −13 to +24% (14 values); constants d −22 to +28% (9 values); coupling −4 to +94% (7 values); stiffness −16 to +14% (19 values); optical permittivity −6 to −3% (3 values).", "Most alloys' measured values are films' or resonators', and laboratories differ by up to about half, so that error may not all be the method's. Strained films, GaN's piezoelectric constants and hosts other than AlN, GaN and ZnO weren't checked against measurements.", "Against denser k-meshes, in three alloys, the semilocal permittivities, stiffnesses and e33 moved by 0.2% at most, and the shears' e by under 2%.", "In 8 polar cells VASP, along our DFT code's patterns of shifts, differed on average by 12.6% in the ions' part of ε33, 1.2% in e33 and 0.3% in C33.", "In 12 nitride alloys, the standard deviation between two or three quasi-random arrangements was 0 to 8% in e33, 1 to 12% in d33f and 0 to 5% in ε33."], "phases": {"wurtzite": {"static_permittivity_33": {"r²SCAN+rVV10": 12.19, "r²SCAN": 12.21, "PBEsol": 13.04, "LDA": 12.82, "HSE06": 12.08}, "static_permittivity_11": {"r²SCAN+rVV10": 9.22, "r²SCAN": 9.26, "PBEsol": 9.77, "LDA": 9.58, "HSE06": 9.05}, "optical_permittivity_33": {"r²SCAN+rVV10": 5.06, "r²SCAN": 5.04, "PBEsol": 5.54, "LDA": 5.47, "HSE06": 4.84}, "optical_permittivity_11": {"r²SCAN+rVV10": 4.86, "r²SCAN": 4.84, "PBEsol": 5.28, "LDA": 5.23, "HSE06": 4.65}, "e33_C_per_m2": {"r²SCAN+rVV10": 2.23, "r²SCAN": 2.16, "PBEsol": 2.36, "LDA": 2.48, "HSE06": 2.25}, "e31_C_per_m2": {"r²SCAN+rVV10": -0.71, "r²SCAN": -0.68, "PBEsol": -0.74, "LDA": -0.78, "HSE06": -0.71}, "e15_C_per_m2": {"r²SCAN+rVV10": -0.3, "r²SCAN": -0.28, "PBEsol": -0.3, "LDA": -0.32, "HSE06": -0.29}, "d33_pm_per_V": {"r²SCAN+rVV10": 15.1, "r²SCAN": 14.2, "PBEsol": 18.7, "LDA": 19.6, "HSE06": 15.3}, "d31_pm_per_V": {"r²SCAN+rVV10": -5.7, "r²SCAN": -5.3, "PBEsol": -7.0, "LDA": -7.3, "HSE06": -5.7}, "d15_pm_per_V": {"r²SCAN+rVV10": -2.9, "r²SCAN": -2.8, "PBEsol": -3.2, "LDA": -3.2, "HSE06": -2.8}, "d33f_pm_per_V": {"r²SCAN+rVV10": 9.09, "r²SCAN": 8.73, "PBEsol": 10.64, "LDA": 10.87, "HSE06": 9.25}, "e31f_C_per_m2": {"r²SCAN+rVV10": -1.89, "r²SCAN": -1.79, "PBEsol": -2.1, "LDA": -2.25, "HSE06": -1.9}, "thickness_coupling_kt2_percent": {"r²SCAN+rVV10": 15.8, "r²SCAN": 14.8, "PBEsol": 17.8, "LDA": 19.2, "HSE06": 16.3}, "C33_GPa": {"r²SCAN+rVV10": 246, "r²SCAN": 247, "PBEsol": 221, "LDA": 228, "HSE06": 243}, "C11_GPa": {"r²SCAN+rVV10": 323, "r²SCAN": 322, "PBEsol": 304, "LDA": 318, "HSE06": 325}, "C12_GPa": {"r²SCAN+rVV10": 147, "r²SCAN": 144, "PBEsol": 144, "LDA": 153, "HSE06": 146}, "C13_GPa": {"r²SCAN+rVV10": 129, "r²SCAN": 127, "PBEsol": 128, "LDA": 136, "HSE06": 129}, "C44_GPa": {"r²SCAN+rVV10": 102, "r²SCAN": 102, "PBEsol": 95, "LDA": 99, "HSE06": 104}, "sound_speed_along_c_km_per_s": {"r²SCAN+rVV10": 9.24, "r²SCAN": 9.24, "PBEsol": 8.88, "LDA": 8.97, "HSE06": 9.22}, "gap_eV": {"r²SCAN+rVV10": 3.91, "r²SCAN": 3.94, "PBEsol": 3.42, "LDA": 3.39, "HSE06": 4.79}, "lattice_constants_A": {"r²SCAN+rVV10": [3.233, 5.016], "r²SCAN": [3.236, 5.03], "PBEsol": [3.239, 5.007], "LDA": [3.215, 4.958], "HSE06": [3.234, 5.014]}, "what_explains_them_in_r²SCAN+rVV10": {"c_over_a": 1.552, "mean_u": 0.3912, "least_and_most_buckling_of_a_column_A": [0.33, 0.63], "volume_per_cation_site_A3": 22.7, "density_g_per_cm3": 3.421, "by_element": {"Al": {"coordination": 4.0, "bond_A": 1.904, "bader_charge_e": 2.49, "born_charge_11_33_e": [2.61, 2.73], "shift_against_N_pm_per_MV_per_cm": 0.25, "shift_against_N_pm_per_percent_of_strain": 0.98}, "Sc": {"coordination": 4.0, "bond_A": 2.075, "bader_charge_e": 1.88, "born_charge_11_33_e": [2.98, 3.25], "shift_against_N_pm_per_MV_per_cm": 0.44, "shift_against_N_pm_per_percent_of_strain": 2.25}, "Y": {"coordination": 4.0, "bond_A": 2.187, "bader_charge_e": 1.95, "born_charge_11_33_e": [3.24, 3.25], "shift_against_N_pm_per_MV_per_cm": 0.39, "shift_against_N_pm_per_percent_of_strain": 2.3}, "N": {"coordination": 3.8, "bond_A": 1.935, "bader_charge_e": -2.33, "born_charge_11_33_e": [-2.72, -2.87]}}, "largest_shear_stress_that_the_held_shape_leaves_GPa": 0.6, "effective_polar_frequency_11_33_per_cm": [618, 510], "ions'_part_of_the_permittivity_33": {"linear": 7.13, "between fields of ±1 MV/cm": 7.12}, "with_the_ions_clamped": {"e33_C_per_m2": -0.5, "C33_GPa": 383}, "ions'_part_of_e33_C_per_m2": {"linear": 2.74, "between strains of ±0.5%": 2.74}}}}, "changes": {"from": "AlN with Sc on 25% of the cation sites, stress-free", "the wurtzite phase's static permittivity along c": {"r²SCAN+rVV10": 0.22, "r²SCAN": 0.23, "PBEsol": 0.24, "LDA": 0.24, "HSE06": 0.22, "methods_agree_on_the_sign": "yes"}, "the wurtzite phase's e33, in C/m²": {"r²SCAN+rVV10": -0.02, "r²SCAN": -0.01, "PBEsol": 0.0, "LDA": -0.01, "HSE06": -0.02, "methods_agree_on_the_sign": "too close to tell"}, "the wurtzite phase's d33 with its plane clamped, in pm/V": {"r²SCAN+rVV10": 0.03, "r²SCAN": 0.07, "PBEsol": 0.09, "LDA": 0.03, "HSE06": 0.05, "methods_agree_on_the_sign": "too close to tell"}, "the wurtzite phase's thickness coupling kt², in %": {"r²SCAN+rVV10": -0.3, "r²SCAN": -0.2, "PBEsol": -0.2, "LDA": -0.3, "HSE06": -0.3, "methods_agree_on_the_sign": "yes"}, "the wurtzite phase's C33, in GPa": {"r²SCAN+rVV10": -2, "r²SCAN": -4, "PBEsol": -3, "LDA": -2, "HSE06": -3, "methods_agree_on_the_sign": "yes"}}, "r²SCAN+rVV10_structure_of_the_wurtzite_phase": {"cell_A": [[9.698, 0.0, 0.0], [0.0, 11.199, 0.0], [0.0, 0.0, 10.033]], "fractional_positions": {"Al": "0.9984 0.0054 0.0011; 0.1622 0.2503 0.0022; 0.9991 0.1629 0.2512; 0.1623 0.4049 0.2487; 0.9934 0.0014 0.5017; 0.1536 0.2530 0.5015; 0.9946 0.1686 0.7521; 0.1591 0.4137 0.7537; 0.9984 0.4920 0.9938; 0.1602 0.9239 0.2564; 0.9947 0.4962 0.5125; 0.1575 0.7540 0.5160; 0.9902 0.6631 0.7510; 0.1592 0.9234 0.7481; 0.3321 0.1738 0.2632; 0.5031 0.4113 0.2569; 0.5097 0.2495 0.4996; 0.3325 0.4949 0.0067; 0.5031 0.7486 0.9958; 0.5072 0.9226 0.2584; 0.5108 0.7520 0.5059; 0.5046 0.9136 0.7456; 0.8356 0.2472 0.9995; 0.6683 0.1625 0.2584; 0.6742 0.9985 0.5047; 0.8346 0.2490 0.5048; 0.6755 0.1641 0.7471; 0.8351 0.4146 0.7540; 0.6660 0.5019 0.9974; 0.8332 0.7519 0.9948; 0.8328 0.9242 0.2539; 0.6770 0.5023 0.5058; 0.8330 0.7515 0.5106; 0.6755 0.6700 0.7542; 0.8398 0.9173 0.7494", "Sc": "0.1617 0.7544 0.9783; 0.3312 0.0003 0.0081; 0.5038 0.2532 0.0017; 0.3328 0.9956 0.4829; 0.3287 0.1652 0.7355; 0.5047 0.4178 0.7400; 0.3361 0.6749 0.2418; 0.3269 0.4964 0.4840; 0.3361 0.6662 0.7410; 0.6726 0.9952 0.9938; 0.8316 0.4071 0.2449; 0.6646 0.6723 0.2428", "Y": "0.0024 0.6676 0.2486", "N": "0.9991 0.0027 0.1931; 0.1655 0.2428 0.1947; 0.9960 0.1642 0.4417; 0.1436 0.4107 0.4368; 0.9972 0.0061 0.6904; 0.1463 0.2558 0.6892; 0.9988 0.1694 0.9433; 0.1673 0.4142 0.9440; 0.0098 0.4824 0.1788; 0.1755 0.7737 0.1820; 0.9980 0.6632 0.4716; 0.1449 0.9099 0.4442; 0.9978 0.4978 0.7025; 0.1499 0.7569 0.7098; 0.9837 0.6546 0.9441; 0.1553 0.9329 0.9339; 0.3340 0.0063 0.2289; 0.5022 0.2464 0.2124; 0.3302 0.1851 0.4557; 0.5191 0.4139 0.4495; 0.3332 0.9832 0.6918; 0.5161 0.2409 0.6884; 0.3236 0.1737 0.9439; 0.4996 0.4284 0.9459; 0.3318 0.4841 0.2054; 0.5006 0.7706 0.1832; 0.3318 0.6849 0.4611; 0.5205 0.9109 0.4454; 0.3170 0.4902 0.6879; 0.5192 0.7523 0.6927; 0.3440 0.6571 0.9549; 0.4977 0.9056 0.9327; 0.6667 0.0036 0.2031; 0.8319 0.2314 0.1891; 0.6724 0.1632 0.4483; 0.8345 0.4145 0.4543; 0.6725 0.9985 0.6972; 0.8342 0.2508 0.6940; 0.6793 0.1699 0.9342; 0.8300 0.4124 0.9467; 0.6542 0.4948 0.1856; 0.8273 0.7711 0.1810; 0.6723 0.6658 0.4515; 0.8345 0.9150 0.4459; 0.6848 0.5095 0.6952; 0.8341 0.7540 0.6988; 0.6692 0.6675 0.9467; 0.8510 0.9114 0.9362"}}, "run_times": ["one phase's search with PET-MAD, and its r²SCAN+rVV10 relaxations in our DFT code, 2 runs (96 atoms): 95 to 245 s each on 8 vCPUs (AMD EPYC).", "r²SCAN+rVV10 relaxations and responses to fields and strains, for 1 phase, in our DFT code (96 atoms): 662 s on 16 vCPUs (AMD EPYC).", "the phases relaxed again in r²SCAN, in our DFT code, with steps from PET-MAD (96 atoms): 43 s on 8 vCPUs (AMD EPYC).", "r²SCAN relaxations and responses to fields and strains, for 1 phase, in our DFT code (96 atoms): 394 s on 16 vCPUs (AMD EPYC).", "the phases relaxed again in PBEsol, in our DFT code, with steps from PET-MAD (96 atoms): 51 s on 8 vCPUs (AMD EPYC).", "PBEsol relaxations and responses to fields and strains, for 1 phase, in our DFT code (96 atoms): 427 s on 16 vCPUs (AMD EPYC).", "the phases relaxed again in LDA, in our DFT code, with steps from PET-MAD (96 atoms): 44 s on 8 vCPUs (AMD EPYC).", "LDA relaxations and responses to fields and strains, for 1 phase, in our DFT code (96 atoms): 234 s on 16 vCPUs (AMD EPYC).", "HSE06 relaxations and responses to fields and strains, for 1 phase, in our DFT code (96 atoms): 117 s on one H200."]}